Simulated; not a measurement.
{"formula": "CmPO4", "space_group": "P2_1/c", "property": "refractive index and optical absorption", "method": {"name": "r²SCAN by independent particles, moved to HSE06's gap, without excitons, local fields, phonons or spin–orbit coupling", "program": "dft", "known_error": "We have no test on magnets, and in our tests on 54 other crystals with direct gaps over 1.2 eV, it missed the refractive index measured below the gap by 3% on average."}, "notes": ["In a magnet one shift for all transitions is crude, and those within an ion's own shell, which colour many such crystals, are missing. If p, d or f levels of Cm form a band edge, spin–orbit coupling mixes them, which can brighten a weak or forbidden transition, though not one that parity forbids. r²SCAN misplaces the f levels of Cm, so the transitions from or to them are unreliable.", "Spin–orbit coupling, which is left out, narrows the band gap by an estimated 0.71 eV, and may move the onsets by as much.", "The onsets share the error of HSE06's gap. We have no test on such magnets, and in our tests on four magnetic dioxides of actinides HSE06 missed the measured gap by 0.3 eV on average.", "The remaining notes are on the crystal's structure and ground state.", "Nearly all the compounds of Cm from which the hull is built are copies of like elements' compounds, so a missing competing phase is likelier than usual.", "The gap in r²SCAN is typically 20 to 30% too narrow, by our tests.", "With spin–orbit coupling a gap in r²SCAN is usually too narrow, so it needn't be nearer the real one than the gap without.", "r²SCAN can choose the wrong magnetic order, or give one to a crystal that really has none."], "caution": "The crystal's structure or ground state is in some doubt; see the notes after the results.", "values": {"refractive_index_at_long_wavelengths": 1.79, "electronic_permittivity": 3.21, "refractive_index_at_589_nm": 1.81, "refractive_index_at_589_nm_by_polarisation": {"along b": 1.79, "perpendicular to the ab plane": 1.8, "along a": 1.83}, "birefringence_at_long_wavelengths": 0.039, "birefringence_at_589_nm": 0.04, "abbe_number": 78, "onset_of_direct_absorption_at_1_per_μm_eV": 7.03, "onset_above_band_gap_eV": 0.05, "onset_of_direct_absorption_at_10_per_μm_eV": 7.24, "direct_absorption_at_589_nm_per_μm": 0, "efficiency_of_an_ideal_solar_cell_0.5_μm_thick_by_direct_absorption_percent": 0.0}, "structure": {"cell": {"a": 6.405, "b": 6.959, "c": 8.119, "beta": 126.15}, "sites": [["Cm", "4e", 0.1846, 0.156, 0.2826], ["P", "4e", 0.3102, 0.6613, 0.1976], ["O", "4e", 0.1201, 0.6667, 0.6183], ["O", "4e", 0.189, 0.5042, 0.2498], ["O", "4e", 0.3391, 0.6022, 0.029], ["O", "4e", 0.4122, 0.2105, 0.1229]], "relaxed_in": "r²SCAN", "starting_structure": "a guess, made by putting other elements into another crystal's structure, with its cell estimated from like compounds, by learned potentials and a fit to DFT's volumes"}, "ground_state": {"method": "r²SCAN", "program": "dft", "energy_above_hull_meV_per_atom": 0, "magnetic_order": "antiferromagnetic"}, "notes_on_the_results": {"notes": ["Every transition is moved up by 2.42 eV, which makes the least direct gap 7.01 eV, as in HSE06. The band gap in HSE06 is 6.98 eV, and without phonons nothing is absorbed between the two.", "The transition across r²SCAN's least direct gap is weak: its Kane energy 2|p|²/m is 0.02 eV, as a mean over polarisations. Several states lie at each end, and the Kane energy is summed over those at one end. The first transition at that point whose mean Kane energy is 1 eV or more lies 1.92 eV higher.", "The polarisations' onsets lie close together: their spread, from where one reaches 1 per μm to where all do, is 0.02 eV.", "Up to 14 eV, the mean ε₂, smoothed by 0.1 eV, has peaks of 0.65 at 7.4 eV, 3.3 at 10.2 eV and 4.1 at 12.2 eV.", "The remaining notes are on the crystal's structure and ground state.", "The ground state's band edges weren't searched for again with spin–orbit coupling, so its gap with that may be too wide."]}, "run_times": {"this_property": ["HSE06 single point with band energies (48 atoms, 12 k-points, bands at 9 k-points, spin-polarised): 14 min on 32 vCPUs (Intel Xeon).", "r²SCAN single point with independent-particle optics, 2 runs (48 atoms, 72 k-points, spin-polarised): 2.2 min (1 k-point for the optics, 181 empty bands) and 89 min (227 empty bands, k·p interpolation between the k-points) on 16 vCPUs (Intel Xeon).", "Together these used 32 vCPU-hours."]}}